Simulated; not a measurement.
{"formula": "FeGa3", "space_group": "P4_2/mnm", "property": "the elastic constants, and the bulk, shear and Young's moduli, in HSE06", "method": {"name": "small strains in HSE06, starting from the crystal as relaxed in HSE06", "program": "dft", "run_in": "HSE06", "as_run": ["The DFT code strained the relaxed crystal in HSE06. Its stresses are corrected for a coarse k-mesh by runs of r²SCAN."], "in_general": "The crystal is relaxed in HSE06, with D3 dispersion if its ground state is in HSE06+D3 or has layers, chains or molecules, and strained slightly along each independent direction, in its magnetic order. Each cell's atoms are relaxed on a coarse k-mesh, and r²SCAN's change of stress on a fine one corrects for that, except in magnetic, correlated or nearly gapless insulators. The moduli are Hill's means at 0 K. The DFT code relaxes the crystal and each strained cell's atoms, and gives the stresses. Our own scripts combine them and fit the constants."}, "notes": ["The DFT code strained the relaxed crystal in HSE06. Its stresses are corrected for a coarse k-mesh by runs of r²SCAN."], "values": {"bulk_modulus_in_HSE06_in_GPa": 121, "shear_modulus_in_HSE06_in_GPa": 81, "Young's_modulus_in_HSE06_in_GPa": 198}, "structure": {"cell": {"a": 6.188, "c": 6.461}, "sites": [["Fe", "4f", 0.1566, 0.1566, 0], ["Ga", "4c", 0, 0.5, 0], ["Ga", "8j", 0.3455, 0.3455, 0.2628]], "relaxed_in": "HSE06", "starting_structure": "a measured one from the Crystallography Open Database"}, "notes_on_the_results": {"notes": ["Elastic constants in GPa (atoms relaxed under strains of about 1%, x along a and y in the plane of a and b): C₁₁ = 230, C₁₂ = 68.2, C₁₃ = 83.7, C₃₃ = 167, C₄₄ = 97.8, C₆₆ = 91.7.", "A polycrystal, by Hill's mean: bulk modulus 121 GPa, shear modulus 80.7 GPa, Young's modulus 198 GPa, Poisson's ratio 0.23.", "Held at the hybrid's lattice and not its own, and with its atoms relaxed, r²SCAN gives a bulk modulus of 120 GPa and a shear modulus of 75.9 GPa."]}, "run_times": {"this_calculation": ["r²SCAN relaxation in a fixed cell for the elastic constants, 5 runs (16 atoms, 200 k-points): from 19 s (3 steps) to 38 s (4 steps) on 16 vCPUs (AMD EPYC), summing to 2.6 min.", "HSE06 relaxation in a fixed cell for the elastic constants, 4 runs (16 atoms, 3×3×3 k-mesh, 3 steps): 1.9 to 2.6 min each on 16 vCPUs (AMD EPYC), summing to 8.9 min.", "r²SCAN single point for the elastic constants, 6 runs (16 atoms): from 8 s (3×3×3 k-mesh) to 31 s (200 k-points) on 4 vCPUs (AMD EPYC), summing to 93 s.", "r²SCAN single point for the elastic constants, 2 runs (16 atoms, 200 k-points): 9 s each on 16 vCPUs (AMD EPYC).", "Together these used 3.2 vCPU-hours."]}}